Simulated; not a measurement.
{"formula": "Sn3N4", "space_group": "Fd-3m", "property": "point defect", "of": {"defect": "Sn vacancy", "site": ["Sn", "16d", 0.5, 0.5, 0.5]}, "method": {"name": "r²SCAN supercell at one k-point, searched from several starting structures in PBEsol, corrected for its size, and set against HSE06's band edges", "program": "VASP 6.6.1, with our DFT code for the band edges and the permittivity, and pydefect 0.10.1 for the correction"}, "notes": ["At a charge of −2 or above, the vacancy's holes can bond the anions around it in many ways. So further starting structures brought those anions together, or moved one towards the empty site. The most promising new structures, if any, were also relaxed in r²SCAN, and count where it finds them clearly lower. A still lower one isn't ruled out."], "caution": "Some of these results are doubtful; see the notes after them.", "structure": {"origin_choice": 2, "cell": {"a": 9.037}, "sites": [["Sn", "8a", 0.125, 0.125, 0.125], ["Sn", "16d", 0.5, 0.5, 0.5], ["N", "32e", 0.259, 0.259, 0.259]], "relaxed_in": "r²SCAN", "starting_structure": "a calculated one from the Materials Project"}, "values": {"host_band_gap_eV": 1.64, "stable_charges": [4, 3, 2, 0], "further_charges_may_be_stable": true, "transition_levels": [{"charges": "+4/+3", "above_valence_band_eV": 0.49, "below_conduction_band_eV": 1.15}, {"charges": "+3/+2", "above_valence_band_eV": 0.62, "below_conduction_band_eV": 1.01}, {"charges": "+2/0", "above_valence_band_eV": 1.49, "below_conduction_band_eV": 0.15}], "formation_energy_with_fermi_level_at_valence_band_top_eV": {"+4": 2.64, "+3": 3.13, "+2": 3.75, "+1": 5.33, "0": 6.73, "-1": 8.78, "-2": 10.61, "-3": 12.37}, "formation_energy_with_fermi_level_in_mid_gap_eV": 5.39, "growth_for_these_energies": {"chemical_potentials_from_elements_at_0_K_eV": {"Sn": 0.0}, "in_equilibrium_with": ["the phases into which the crystal would decompose, in its place", "elemental Sn"]}, "unpaired_electrons": {"+4": 0, "+3": 1, "+2": 0, "0": 0}, "capture_of_a_carrier": {"charge_before": 3, "captures": "electron", "zero_phonon_line_eV": 1.01, "relaxation_energy_eV": 0.54, "mean_phonon_energy_meV": 42, "huang_rhys_factor": 13.0, "classical_barrier_to_nonradiative_capture_eV": 0.1, "emission_peak_if_radiative_eV": 0.47, "emission_width_at_300_K_eV": 0.43}}, "ground_state": {"method": "r²SCAN", "program": "our DFT code", "energy_above_hull_meV_per_atom": 89, "magnetic_order": "none"}, "notes_on_the_results": {"notes": ["Charges from +4 to −4 were calculated, in a supercell of 84 atoms whose images lie 11.1 Å apart. There, at one mean-value k-point, away from Γ, VASP relaxed 60 defect structures with PBEsol, and then, with r²SCAN, the best at each charge that the defect held. A relaxation stops, often at its first step in the second functional, once it is predicted to gain under 4 meV more in the first or 8 meV in the second, and that gain is counted. One that runs out of steps may have up to 50 meV left. The size correction (after Kumagai and Oba) uses a static permittivity of 15.4. Of two sites it is on the one that is lowest at a charge of −4, by 0.22 eV in PBEsol. Its other charges were started only there, and on another site its levels may differ.", "Aligned by the mean electrostatic potential, HSE06's valence-band top lies 0.55 eV below r²SCAN's, and its conduction-band bottom 0.13 eV above r²SCAN's, whose gap is 0.96 eV with the supercell's settings. These values leave out spin–orbit coupling, which hardly changes the ground state's gap. Unless it is said below, a deep level stays put while those edges move, so its depth changes by that edge's shift.", "The level (+2/0) takes more than one electron at once, but there the charge +1 lies 0.09 eV higher, so near that a negative U isn't shown. No negative state was found to be stable in the gap (though the crossing (0/−1) lies only 0.41 eV inside the conduction band).", "At a charge of 0, one N atom nearby moves 2.3 Å, into the empty site, and then has 2 N at 1.35 Å. At a charge of +2, one N atom nearby moves 2.6 Å, into the empty site, and then has 2 N at 1.34 to 1.37 Å, while one other N atom moves 1.5 Å, and 4 atoms have between them formed 3 N–N bonds of 1.34 to 1.37 Å. At a charge of +3, with one unpaired electron and 31% of the atoms' spin on one Sn, one N atom nearby moves 2.5 Å, into the empty site, and then has 2 N at 1.34 to 1.37 Å, while one other N atom moves 1.5 Å, and 4 atoms have between them formed 3 N–N bonds of 1.34 to 1.37 Å. At a charge of +4, one N atom nearby moves 2.5 Å, into the empty site, and then has 2 N at 1.35 Å, while one other N atom moves 1.5 Å, and 4 atoms have between them formed 3 N–N bonds of 1.35 Å.", "By these energies the crystal can't form from N₂ at 1000 K and 1 bar (−1.03 eV for N), so, of the growths that its competing phases allow, the one that needs the least of that gas is taken, whether or not it is the best. These energies put the crystal 80 meV per atom above its competing phases of other formulas, so it is taken as level with them, which narrows the chemical potentials' range or fixes them.", "At a charge of +3 the defect can capture an electron from the conduction-band bottom, which frees 1.01 eV. The atoms then move, by 3.4 amu^½ Å in mass-weighted distance, and give 0.54 eV to phonons, so the emission peaks at 0.47 eV. Of that relaxation, 0.11 eV is the correction for the cell's size, mostly for the ions' polarisation beyond it. The motion and its forces are only those within the cell. By the forces that set off that motion, the phonons' mean energy is 42 meV, and so the Huang–Rhys factor is 13. That makes the band 0.35 eV wide at half its height in the cold, and 0.43 eV at 300 K. The two states' parabolas cross 0.10 eV up, which is the classical barrier to capture without light. Any error in HSE06's gap passes into these energies. Stiff modes rule the phonons' mean energy, so the Huang–Rhys factor is a lower bound. In our tests in GaN, this method's emission peaks were 0.15 to 0.9 eV too low.", "With the Fermi level at the valence-band top, the formation energy is 14.40 eV at a charge of −4. By these runs that charge is never stable, and in a larger cell the defect may not keep it.", "No growth is in equilibrium with so unstable a crystal. Its own atoms' chemical potentials are on average 0.08 eV higher than those that are used, and one element's may be many times that, which would shift the formation energies, but not the levels.", "The size correction reaches 2.0 eV, so the energy at a charge of −3 is less sure. The level (+4/+3) lies inside r²SCAN's own valence band, and would leave the gap if it moved with that edge to HSE06's. The charge +3 is stable by only 0.07 eV, which is within this method's error, so it may not be stable at all. Only the nearest neighbours are listed, so longer bonds may be left out.", "The remaining notes are on the crystal's structure and ground state.", "At its size, the gap in r²SCAN is typically 20 to 40% too narrow, by our tests, and can be under half the real one."], "on_the_method": {"known_error": "This sort of defect wasn't checked systematically, but donors' levels deeper than 0.1 eV were 0.4 eV from measured ones on average, and anion vacancies' 0.6 eV; formation energies were 0.5 eV off for Schottky and Frenkel pairs, nearly all in halides, and a like calculation of neutral oxygen vacancies was 0.8 eV off."}}, "run_times": {"this_property": ["Our DFT code, HSE06 single point with band energies (14 atoms, 5×5×5 k-mesh, bands at 1 k-point): 50 s on 16 vCPUs (AMD EPYC).", "Our DFT code, r²SCAN single point with band energies (14 atoms, 5×5×5 k-mesh, bands at 4 k-points): 6 s on 4 vCPUs (AMD EPYC).", "Our DFT code, r²SCAN DFPT Γ-point phonons, permittivity and Born charges with their ground state (14 atoms, 5×5×5 k-mesh, 7×7×7 k-mesh for the density and further k-points of its own for the field's response): 85 s on 4 vCPUs (AMD EPYC 9R45).", "pydefect, finite-size charge corrections, 63 runs: 2 to 4 s each on 4 vCPUs, summing to 2.4 min.", "Its runs, timed or not, include those on the perfect crystal, and any on an element, but not those behind its hull of competing phases."]}}